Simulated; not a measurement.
{"formula": "Co2TaSe3", "space_group": "P2_1/m", "property": "magnetic ground state among collinear orders", "method": {"name": "r²SCAN+rVV10", "program": "dft", "known_error": "On metals of V to Ni other than oxides and halides in our tests, it told rightly whether a magnet has a net moment or is an antiferromagnet in 82 of 96, made strong magnets' net moments 14% too large on average, and gave moments to 13 of 22 that have no magnetic order. Its competing phases and elements may have used any of our builds. Put on one zero, their energies agreed within 0.13 meV per atom in nine of ten, but about one magnetic run in fifty ended in another state."}, "notes": ["The moments are spins alone, and a site's is that within a sphere whose radius is about 0.4 of its atom's shortest bond.", "A label such as Co1 counts that element's sites, in the structure's order.", "The values with spin–orbit coupling rest on a further run, with no atom moved and the spins started along c. All the others leave it out.", "Plain r²SCAN's moments in the antiferromagnetic metals that we tested were about right where the measured ones are large, but 1 to 2 μB too high where those are about 2 μB or less. Plain r²SCAN also gives moments, small or large, to many metals that have no magnetic order.", "r²SCAN puts the magnetic metals Cr, Fe and Co too low in energy beside many of their compounds, so this crystal's energy above the hull may be too high."], "caution": "Some of these results are doubtful; see the notes after them.", "structure": {"cell": {"a": 6.977, "b": 3.612, "c": 9.619, "beta": 103.17}, "sites": [["Co", "2e", 0.0447, 0.25, 0.4283], ["Co", "2e", 0.6114, 0.25, 0.0843], ["Ta", "2e", 0.2066, 0.25, 0.7006], ["Se", "2e", 0.5637, 0.25, 0.8266], ["Se", "2e", 0.7252, 0.25, 0.4919], ["Se", "2e", 0.9617, 0.25, 0.171]], "relaxed_in": "r²SCAN+rVV10", "starting_structure": "a calculated one from the Alexandria database"}, "values": {"magnetic_order": "antiferromagnetic", "kind_of_order_is_decided_in_this_method": false, "net_moment_μB_per_formula_unit": 0.0, "site_moments_μB": {"Co1": [1.28, -1.28], "Co2": [1.78, -1.78], "Ta": [0.12, -0.12], "Se2": [0.06, -0.06]}, "with_spin_orbit": {"sizes_of_spin_moments_μB": {"Co": {"from": 1.27, "to": 1.78}}}, "without_it_on_the_same_k_points": {"sizes_of_spin_moments_μB": {"Co": {"from": 1.28, "to": 1.78}}}, "list_of_orders": [{"order": "spins opposed in none of the Co1–Co1 pairs at 2.44 Å, none of the Co2–Co2 pairs at 2.51 Å, all of the Co1–Co2 pairs at 3.94 Å and none at 5.68 Å", "energy_meV_per_magnetic_atom": -9.0}, {"order": "spins opposed in none of the Co1–Co1 pairs at 2.44 Å, none of the Co2–Co2 pairs at 2.51 Å, all of the Co1–Co2 pairs at 3.94 Å and all at 5.68 Å", "energy_meV_per_magnetic_atom": -6.2}, {"order": "spins opposed in none of the Co1–Co1 pairs at 2.44 Å, none of the Co2–Co2 pairs at 2.51 Å, none of the Co1–Co2 pairs at 3.94 Å and all at 5.68 Å", "energy_meV_per_magnetic_atom": -1.2}, {"order": "the ground state's order (spins opposed in none of the Co1–Co1 pairs at 2.44 Å, all of the Co2–Co2 pairs at 2.51 Å, all of the Co1–Co2 pairs at 3.94 Å and none at 5.68 Å)", "energy_meV_per_magnetic_atom": -0.7}, {"order": "parallel spins", "energy_meV_per_magnetic_atom": 0}, {"order": "spins opposed in all of the Co1–Co1 pairs at 2.44 Å, none of the Co2–Co2 pairs at 2.51 Å, none of the Co1–Co2 pairs at 3.94 Å and none at 5.68 Å (0.6 to 1.7 μB on Co)", "energy_meV_per_magnetic_atom": 99}]}, "ground_state": {"method": "r²SCAN+rVV10", "program": "dft", "energy_above_hull_meV_per_atom": 75}, "notes_on_the_results": {"notes": ["By their coarse meshes of k-points, the list's energies can be several meV off.", "The magnetic order is undecided, since the lowest states are too close to rank with confidence. One of them has a net moment of 0.7 μB per formula unit, and the values are for another. Spins are parallel out to 2.44 Å, and opposed in all of the Co2–Co2 pairs at 2.68 Å and in none of the Co1–Co1 pairs at 3.61 Å.", "This is the lowest state found from 36 collinear starts. The list's distances and energies, per Co, are from rougher runs with fewer k-points, on the structure relaxed from parallel spins. With the two compared states relaxed and with the full k-points, this state lies 26 meV per Co below parallel spins. The order that is lowest in the list ends 16.0 meV per Co above this one. The list leaves out further states, from +1.3 up.", "This order ends lower than in the list, after a relaxation that strains the crystal by up to 1.7% and shifts atoms by up to 0.15 Å.", "The ground state's bands, in r²SCAN+rVV10, touch or overlap only slightly, and that functional can close a real gap."]}}